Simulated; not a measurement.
{"formula": "Ca(OH)2", "space_group": "P-3m1", "property": "the electronic and static permittivities, Born charges and optical vibrations at Γ", "method": {"name": "the dielectric response, starting from the crystal as relaxed in RPBE", "program": "our DFT code", "run_in": "RPBE", "as_run": ["Our DFT code calculated the response to a field and the vibrations at Γ by perturbation theory in RPBE, for the relaxed crystal."], "by_quantity": ["birefringence: RPBE, of the electrons alone, at long wavelengths; in size", "refractive index: RPBE, of the electrons alone, at long wavelengths"], "in_general": "Perturbation theory gives the electronic permittivity and, except in most magnets, the Born charges. Where it can't take the ground state's functional, another stands in. Harmonic vibrations give the ions' part. Against measurements, r²SCAN's electronic permittivity was typically 5% off (HSE06's 2%), at worst 31% high or 66% low, and the top frequency 3%. Across 120 crystals, r²SCAN's static permittivity was typically 4% off below 20, and 21% above. Our DFT code gives the electrons' response and force constants. A repeat uses VASP. Our own scripts take slopes where runs give only forces or Berry phases, impose symmetry and sum rules, find the modes, and apply Gonze and Lee's formulas."}, "notes": ["Our DFT code calculated the response to a field and the vibrations at Γ by perturbation theory in RPBE, for the relaxed crystal."], "caution": "Some of these results are doubtful; see the notes after them.", "values": {"electronic_permittivity": 2.34, "static_permittivity": 6.4, "refractive_index": 1.53, "birefringence": 0.069, "lowest_optical_vibration_at_Γ_in_cm⁻¹": 220, "highest_vibration_at_Γ_without_the_longitudinal_shift_in_cm⁻¹": 3748, "highest_vibration_at_Γ_with_the_longitudinal_shift_in_cm⁻¹": 3751}, "structure": {"cell": {"a": 3.691, "c": 5.676}, "sites": [["Ca", "1a", 0, 0, 0], ["O", "2d", "1/3", "2/3", 0.2018], ["H", "2d", "1/3", "2/3", 0.3722]], "relaxed_in": "RPBE", "starting_structure": "a measured one from the Crystallography Open Database"}, "notes_on_the_results": {"notes": ["Electronic permittivity ε∞, with the ions held: 2.41 in the plane of a and b and 2.20 along c, with a mean of 2.34. Well below the gap and above the vibrations, the mean gives a refractive index of 1.530, and the birefringence is 0.069, with the lower index for a field along c.", "Born charges in e, as means over directions: Ca +2.21 (principal values +1.80, +2.42 and +2.42), O −1.35 (principal values −1.52, −1.52 and −1.02), H +0.25.", "Static permittivity, with the ions free and the cell held: 8.00 in the plane of a and b and 3.29 along c, with a mean of 6.43. Of the 4.09 that the ions add to the mean, 2.90 comes from the vibration at 244 cm⁻¹ (kinetic energy 53% O and 46% Ca), 0.82 from that at 400 cm⁻¹ (96% H) and 0.36 from that at 345 cm⁻¹ (51% O and 46% Ca). The polar vibrations' mean frequency, weighted by what each adds and taken over inverse squares, is 268 cm⁻¹.", "Optical vibrations at Γ, without the longitudinal shift, in cm⁻¹: 220 (×2), 244* (×2), 328, 345*, 400* (×2), 536 (×2), 3742, 3748*. Those marked * are infrared-active. The lowest one's kinetic energy is 99% O, and the highest one's 94% H. With the field that a long polar wave brings, the highest frequency in any direction is 3751 cm⁻¹."], "on_the_method": {"caveats": ["Its layers, chains or molecules are all but unbound in this functional, so its volume probably depends on where the relaxation stopped."]}}, "run_times": {"this_calculation": ["Our DFT code, RPBE DFPT Γ-point phonons, permittivity and Born charges with their ground state (5 atoms, 144 k-points, 144-point k-mesh for the field's response in a reduced basis): 13 s on 4 vCPUs (AMD EPYC)."]}}